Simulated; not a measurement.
{"formula": "Rb2AgAs3Se6", "space_group": "P2_1/c", "property": "point defect", "of": {"defect": "interstitial Se"}, "method": {"name": "r²SCAN+rVV10 supercell at one k-point, searched from several starting structures in PBEsol, corrected for its size, and set against HSE06's band edges", "program": "VASP 6.6.1, with our DFT code for the band edges and the permittivity, and pydefect 0.10.1 for the correction"}, "notes": ["Charges from 0 to −2 were calculated, in a supercell of 96 atoms whose images lie 14.9 Å apart. There, at one mean-value k-point, away from Γ, VASP relaxed nine defect structures with PBEsol, and then, with r²SCAN+rVV10, the best at each charge that the defect held. A relaxation stops, often at its first step in the second functional, once it is predicted to gain under 4 meV more in the first or 8 meV in the second, and that gain is counted. One that runs out of steps may have up to 50 meV left. The size correction (after Kumagai and Oba) uses a static permittivity of 8.1 to 10.9 by axis.", "Each charge's spin was chosen at a k-point that splits degenerate levels, and in PBEsol unless another came close there, so a higher one may be the true one. Only its likeliest places were calculated, so a lower one may have been missed. Only the nearest neighbours are listed, so longer bonds may be left out.", "The remaining notes are on the crystal's structure and ground state.", "r²SCAN+rVV10 puts Cu's and Ag's filled d levels too high, so such a compound's gap is typically 0.6 to 1.1 eV too narrow, and can close."], "caution": "Some of these results are doubtful; see the notes after them.", "values": {"host_band_gap_eV": 2.14, "stable_charges": [0, -2], "further_charges_may_be_stable": true, "transition_levels": [{"charges": "0/-2", "above_valence_band_eV": 1.33, "below_conduction_band_eV": 0.81}], "formation_energy_with_fermi_level_at_valence_band_top_eV": {"0": 0.81, "-1": 2.18, "-2": 3.47}, "formation_energy_with_fermi_level_in_mid_gap_eV": 0.81, "growth_for_these_energies": {"favours_the_defect": "most", "chemical_potentials_from_elements_at_0_K_eV": {"Se": 0.0}, "in_equilibrium_with": ["solid AgSe₂ (structure by analogy)", "solid RbAs₃Se₅ (structure by analogy)", "solid Rb₃AsSe₁₆ from the Materials Project"]}, "opposite_growth": {"chemical_potentials_from_elements_at_0_K_eV": {"Se": -0.36}, "in_equilibrium_with": ["elemental As", "solid RbAg₃Se₂ from the Materials Project", "solid Rb₃AsSe₄ from the Materials Project"], "adds_to_formation_energy_eV": 0.35}, "capture_of_a_carrier": {"charge_before": -2, "captures": "hole", "zero_phonon_line_eV": 1.29, "relaxation_energy_eV": 0.41, "mean_phonon_energy_meV": 11, "huang_rhys_factor": 39.1, "classical_barrier_to_nonradiative_capture_eV": 0.47, "emission_peak_if_radiative_eV": 0.88, "emission_width_at_300_K_eV": 0.35}}, "structure": {"cell": {"a": 12.712, "b": 7.702, "c": 18.233, "beta": 128.44}, "sites": [["Rb", "4e", 0.0799, 0.1105, 0.2328], ["Rb", "4e", 0.2763, 0.6299, 0.6104], ["Ag", "4e", 0.0285, 0.0057, 0.425], ["As", "4e", 0.2811, 0.0905, 0.6541], ["As", "4e", 0.3399, 0.5442, 0.3684], ["As", "4e", 0.3898, 0.1613, 0.5065], ["Se", "4e", 0.0858, 0.2358, 0.0505], ["Se", "4e", 0.1578, 0.6783, 0.231], ["Se", "4e", 0.2241, 0.1051, 0.9182], ["Se", "4e", 0.2531, 0.5832, 0.9567], ["Se", "4e", 0.3855, 0.2113, 0.8086], ["Se", "4e", 0.4567, 0.2354, 0.6606]], "relaxed_in": "r²SCAN+rVV10", "starting_structure": "a measured one from the Crystallography Open Database"}, "ground_state": {"method": "r²SCAN+rVV10", "program": "our DFT code", "energy_above_hull_meV_per_atom": 0, "magnetic_order": "none"}, "notes_on_the_results": {"notes": ["Aligned by the mean electrostatic potential, HSE06's valence-band top lies 0.30 eV below r²SCAN+rVV10's, and its conduction-band bottom 0.27 eV above r²SCAN+rVV10's, whose gap is 1.57 eV with the supercell's settings. Unless it is said below, a deep level stays put while those edges move, so its depth changes by that edge's shift.", "The level (0/−2) takes more than one electron at once, but there the charge −1 lies 0.04 eV higher, so near that a negative U isn't shown.", "At a charge of −2, it has 2 As at 2.37 to 2.75 Å, and one Se atom has moved 1.0 Å away from it. At a charge of 0, it has 2 Se at 2.46 to 2.73 Å and 1 As at 2.68 Å, and one Se atom has moved 0.8 Å away from it.", "At a charge of −2 the defect can capture a hole from the valence-band top, which frees 1.29 eV. The atoms then move, by 10.6 amu^½ Å in mass-weighted distance, and give 0.41 eV to phonons, so the emission peaks at 0.88 eV. Of that relaxation, 0.07 eV is the correction for the cell's size, mostly for the ions' polarisation beyond it. The motion and its forces are only those within the cell. By the forces that set off that motion, the phonons' mean energy is 11 meV, and so the Huang–Rhys factor is 39. That makes the band 0.16 eV wide at half its height in the cold, and 0.35 eV at 300 K. The two states' parabolas cross 0.47 eV up, which is the classical barrier to capture without light. Any error in HSE06's gap passes into these energies. This capture is at the level (−1/−2), 1.29 eV above the valence-band top and 0.85 eV below the conduction-band bottom. That isn't among the levels above, since the state at a charge of −1 misses being stable by 0.04 eV where it comes nearest. In that state, with one unpaired electron and 72% of the atoms' spin on three Se and one As, it has 2 As at 2.36 to 2.82 Å. Stiff modes rule the phonons' mean energy, so the Huang–Rhys factor is a lower bound. In our tests in GaN, this method's emission peaks were 0.15 to 0.9 eV too low.", "No run was made at a positive charge, since the search stops where PBEsol shows no level of the defect's own for more holes, so such a state isn't ruled out.", "These further numbers aren't settled. At a charge of −1 the search for a trapped hole found one that is bound by 1.24 eV, but only 20% of it lies on its leading atom. The distortion that traps the hole costs 0.46 eV, so that its light would peak at 0.44 eV.", "With the Fermi level less than 0.40 eV below the conduction-band bottom its energy is below zero, so it would form until it had pushed the Fermi level back."], "on_the_method": {"known_error": "This sort of defect wasn't checked systematically, but donors' levels deeper than 0.1 eV were 0.4 eV from measured ones on average, and anion vacancies' 0.6 eV; formation energies were 0.5 eV off for Schottky and Frenkel pairs, nearly all in halides, and a like calculation of neutral oxygen vacancies was 0.8 eV off."}}, "run_times": {"this_property": ["Our DFT code, r²SCAN single point, 2 runs (48 atoms): 16 s (12 k-points) and 36 s (32 k-points) on 16 vCPUs (Intel Xeon).", "Our DFT code, r²SCAN single point with band energies, 4 runs (48 atoms): from 36 s (18 k-points, bands at 4 k-points) to 1.9 min (12 k-points, bands at 43 k-points) on 16 vCPUs, summing to 4.4 min.", "Our DFT code, HSE06 single point with band energies (48 atoms, 4 k-points, bands at 3 k-points): 3.0 h on 32 vCPUs (Intel Xeon).", "Our DFT code, r²SCAN DFPT Γ-point phonons, permittivity and Born charges with their ground state (48 atoms, 12 k-points, further k-points of its own for the field's response): 9.8 min on 16 vCPUs (Intel Xeon).", "pydefect, finite-size charge corrections, 17 runs: 2 to 5 s each on 4 vCPUs, summing to 48 s.", "Its runs, timed or not, include those on the perfect crystal, and any on an element, but not those behind its hull of competing phases."]}}